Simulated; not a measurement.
{"title": "Selective deposition: SiH₂(NEt₂)₂ [bis(diethylamino)silane] on a layer of the inhibitor aniline on bare Ru(0001)", "layer": {"each_molecule_binds_by": "aniline → C₆H₆N* + ½ H₂", "molecules_in_the_full_cell": 3, "molecules_per_nm2": 1.9, "note": "The layer is taken as given here, whether or not it would form and last at a process's temperature."}, "notation": "A star marks what is bound to the surface, and an inhibitor's group is written as its formula in square brackets.", "series": [{"series": "Selective deposition: SiH₂(NEt₂)₂ [bis(diethylamino)silane] on a layer of aniline on each surface", "what_changes": "the surface"}, {"series": "Selective deposition: each precursor on a layer of aniline on bare Ru(0001)", "what_changes": "the precursor"}, {"series": "Selective deposition: SiH₂(NEt₂)₂ [bis(diethylamino)silane] on a layer of each inhibitor on bare Ru(0001)", "what_changes": "the inhibitor"}], "method": {"slab": "The slab was cut from the bulk crystal, with 4 atomic layers. The lowest 2 are held at the bulk's places. Its pattern was then repeated in a wider cell. Learned potentials proposed the layer's packing. For this record DFT relaxed all but the 50 held atoms of the slab's 139 (Ru₁₀₀C₁₈H₁₈N₃), in a periodic cell of 13.49 by 13.49 Å at 120° (1.57 nm²) that is 27.5 Å high. Those atoms and that height are the full layer's.", "dft": "Plane-wave PAW DFT, with a cutoff of 510 eV (around which the plane waves fade out), a 2×2 mesh of k-points shifted from Γ by 0.5 and 0.5 of a step, Gaussian smearing of 0.2 eV and a dipole correction. Each gas is one molecule in a box, at the same cutoff. Structures were converged on r²SCAN+rVV10's own forces, to 0.05 eV/Å, or at worst 0.1, unless a doubt says otherwise, by our optimiser, in which a learned potential only chooses the next point. Each energy is then a single point with a search for lower electronic states, magnetic ones included. The values in optB88-vdW and rev-vdW-DF2 are such single points on r²SCAN+rVV10's structures, and not those methods' own minima or saddles.", "search": "The structures were proposed by the potential PET-MAD (PET-MAD-S 1.6, learned from r²SCAN without spin), with D3(BJ) added. For binding, the whole precursor was dropped on the layer from up to 32 starts, and the lowest were briefly annealed with the layer. A reaction's own start counts as bound too, unless the potential's way in to it has a hump that would hinder it. A lower start behind such a hump is noted, or listed as a reaction if it binds by over 1.8 eV. Each search's energies count from the lowest, in DFT, of a few forms of the layer alone, among them any lower one that it had itself made. These reactions were searched, unless a note says otherwise: the sort that is fastest on the clean face and up to two others, at the roomiest places that the layer leaves, and the likeliest of a few sorts of attack on the inhibitor. For each, the precursor was lowered into the layer from up to 32 starts, held with its bonds half made, and annealed. The lowest structures were climbed to saddles, or scanned along those bonds. Where the top was low, the precursor was also drawn back out by stages, to look for a higher point on its way in. DFT then converged the best path's top and its products, but didn't follow the path between them. A saddle has a negative curvature in DFT along the reacting bonds, and may have soft unstable motions besides. Where none was reached, the top is a structure that springs held, without the springs' energy, which can lie above or below the true saddle. Where the way in has a top too, the values are for the one whose free energy at 500 K is estimated to be higher, and each rate takes whichever is higher by its own method and temperature. A second learned potential also annealed some of the best structures, and its structure is used where DFT found that clearly lower. A lower pose or path, or another reaction altogether, may exist.", "warnings": "The optimiser's points go through the program's interface for dynamics, which can warn of a trajectory's energy whenever the search jumps to an unrelated structure. A real change of electronic state at a given structure shows against its single point, and is then listed as a doubt.", "states": "All of these are r²SCAN+rVV10's, unless a key names another method. An atom's number is its place in the cell, and a bonded neighbour is any atom within about 1.3 times the sum of the covalent radii, which at a saddle can be a mere contact. Energies count from the surface before the step, with any arriving gas far away. The dipole is the whole cell's, and is positive where its positive end is on top. The room above a site is the mean distance to the inhibitors' nearest heavy atom from points 1.5, 3 and 4.5 Å above it, each counted up to 6 Å. Positions are those of the precursor and the atoms that hold it, with the vacuum along +z.", "rates": "Rates are by transition-state theory, from each named method's energies on r²SCAN+rVV10's structures, with a value for each temperature. The spread is the range of the methods' logarithms. rev-vdW-DF2 and optB88-vdW are close kin, so their agreement shows little. Gases are ideal, with their translation, rigid rotation, symmetry number and spin. Estimated vibrations come from a rule of ours, which turns a gas's rigid motions into soft vibrations and is fitted to calculated ones, so their prefactors are only typical ones. On 919 calculated states, most of them outside that fit, it misses the free energy's thermal part by 12% on average (about 13-fold in a rate at 280 °C), and by far more with bulky ligands, so it's shifted to match a like calculated state where there is one. For a bulky precursor that is bonded or reacting on an insulator's layer, that shift instead comes from fits of ours to how tightly its structure is held, made on about 4,000 calculated states. With each face left out in turn, they miss those states' thermal part by 5% on average (about threefold in a rate at 250 °C). They're less sure in the most crowded states, and at a top that is no saddle. On a conductor's layer the same fits are used, and are less sure, since they were made on insulators. They're corrected there by half of their mean miss on the clean face, for that precursor or else for others. Every site is taken to cover 0.2 nm², to match the calculated one, to ignore its neighbours and to trap each molecule that strikes it while it's empty. Desorption follows from that by detailed balance. “At once” marks a constant over kT/h, about 10¹³ s⁻¹, where this theory fails and no spread is given. A reaction's rate is how fast an unreacted site is converted for good, if that were its only reaction. A product can fall back until its by-product leaves, or until a further step uses it up, which is assumed to take a second. Only the time that a site spends unreacted is counted, so a rate can exceed that step's. An H atom that splits off an arriving molecule on a metal is assumed not to return. The rate includes the wait for a molecule, so it can't exceed the collisions, and methods that all reach that limit may still differ on the barrier. Tunnelling, other conformers and a weakly bound molecule's free gliding are left out, so the spread isn't the whole error. These are single steps on an ideal face, and not rates of growth."}, "known_errors": ["This method's transition states missed our check against measurements: r²SCAN+rVV10 put 18 of 19, mostly of small molecules on silicon and metals, lower against the gas than experiments do, and was off by 0.38 eV on average (76% of their mean size, or 3.7 decades in a rate at 250 °C), and rev-vdW-DF2 by 0.30 eV (59%). A second check judged r²SCAN+rVV10's mean errors by pass marks that we fixed beforehand. Its measurements are mostly of small molecules, and its desorptions mostly of weakly bound ones, near 200 K. The 55 free-energy barriers to desorption from metals were 22% off, mostly too high, which passes, but is no better than guessing one value for all (rev-vdW-DF2 was 30% off, mostly too low, and misses). Without Au and Ag r²SCAN+rVV10's error is 32%, which would miss. The 31 on bare oxides and graphite were 18% off, which passes (rev-vdW-DF2 was 29% off, and misses). The 20 prefactors of desorption were 1.5 decades off, mostly too high, which only just passes, but is no better than guessing one value for all. The 16 free-energy barriers to a first reaction on metals were 26% off, mostly too low, which misses (rev-vdW-DF2 was 26% off, mostly too low, and misses). The 14 free-energy barriers to a layer's decomposition on metals were 51% off, mostly too high, which misses, and is no better than guessing one value for all (rev-vdW-DF2 was 50% off, and misses). The worst was four times too high, in a perfect layer that left its fragments no free site, and 3 more layers gave no value. The 10 chances that a precursor reacts at a collision were 4.2 decades off, too high in 8, which misses, and is no better than guessing one value for all (rev-vdW-DF2 was 4.0 decades off, too high in 8, and misses). About half of those references are our estimates from the dose that saturates a face, whereas the calculation is for its best site. The 12 chances that H₂ or CH₄ reacts at a collision with a metal were 1.6 decades off, too high in 12, which passes (rev-vdW-DF2 was 1.0 decades off, too high in 10, and passes). The 43 full layers' densities were 27% off, which misses. On metals the outcome was right for 42 of 43 molecules that react on heating, and 18 of 27 that leave whole, which misses. Another 5 of its slowest cases hadn't ended. No rate was checked for a precursor of Mo, Ru or Hf, on a native oxide, or for any precursor on a layer.", "The layer is one packing in a small periodic cell, on an ideal slab, and a missing molecule repeats in every cell. A real layer has a range of gaps, and boundaries and dirt, and can spread aside to make room. A co-reactant can also change it, as by hydrolysing a silane's remaining ligands. So these numbers don't say whether a real film grows. No barrier in a layer has been checked against a measurement.", "Forty cases on layers were searched again, from another seed and with twice the effort. In r²SCAN+rVV10, 76 bound states moved by 0.06 eV on average (5% of the binding), and three were lower by 0.2 to 0.9 eV. 126 reactions' tops moved by 0.15 eV (13% of their mean distance from the gas's level): 12 were lower by 0.2 to 1.3 eV, and 14 higher by 0.2 to 1.0. So the fastest rate at 250 °C moved over a hundredfold on 17 of 75 faces. Both searches share their potentials and their rules for sites, and can miss the same path.", "Outside the rates, energies are electronic ones, extrapolated to no smearing, with no zero-point, thermal or entropy terms and no spin–orbit coupling. They hold for this slab and coverage, and the slab's size wasn't varied for this case.", "These are calculated steps on ideal slabs, and no forecast of whether or where a film grows, even where the methods agree. A rule that we built on such steps called 22 of 50 published cases of selective deposition rightly (44%), where always saying “no selectivity” gets 25."], "on_the_full_layer": {"the_layer_alone": {"room_above_the_roomiest_site_Å": 3.2, "work_function_eV": 3.72, "dipole_e_Å": 1.22}, "binding": {"value": {"quantity": "adsorption energy of the whole precursor, which is negative where it binds", "eV": {"r²SCAN+rVV10": -2.42, "optB88-vdW": -1.94, "rev-vdW-DF2": -1.91}, "agreement": "The slab's 3 methods with dispersion agree on the sign, and span 0.51 eV, or 21% of r²SCAN+rVV10's value."}, "held_by": "bonding of its Si to the face's Ru, bonding of its H to the face's Ru and hydrogen bonding of its N to an inhibitor's H", "shortest_distances_Å": {"its Si to the face's Ru": 2.36, "its H to the face's Ru": 1.65}, "height_of_its_Si_above_the_undisturbed_layer's_highest_heavy_atom_Å": 0.0, "bader_charge_of_the_bound_molecule_e": -0.06}, "reactions": [{"sort": "scission of its Si–H bond", "equation": "SiH₂(NEt₂)₂ → SiH(NEt₂)₂* + H*", "outcome": "DFT converged a saddle, which in the learned potential leads from the whole precursor to the products. On the way in between the inhibitors, the potential found no hump that lay above both its own top of the reaction and a level 1.1 eV under the gas.", "values": [{"quantity": "energy of the saddle, from the layer and the gas apart", "eV": {"r²SCAN+rVV10": -2.39, "optB88-vdW": -1.92, "rev-vdW-DF2": -1.9}, "agreement": "The slab's 3 methods with dispersion agree on the sign, and span 0.49 eV, or 21% of r²SCAN+rVV10's value."}, {"quantity": "barrier, from the bound precursor to the saddle", "eV": {"r²SCAN+rVV10": 0.04, "optB88-vdW": 0.02, "rev-vdW-DF2": 0.01}, "agreement": "The slab's 3 methods with dispersion span 0.03 eV, about a value near zero."}, {"quantity": "reaction energy with all the products on the surface, from the layer and the gas apart", "eV": {"r²SCAN+rVV10": -2.46, "optB88-vdW": -1.99, "rev-vdW-DF2": -1.98}, "agreement": "The slab's 3 methods with dispersion agree on the sign, and span 0.48 eV, or 20% of r²SCAN+rVV10's value."}], "states": [{"state": "the reaction's top", "energy_eV": -2.39, "lengths_Å": {"Si140–H141": 2.16, "Si140–Ru97": 2.34, "H141–Ru97": 1.63}, "height_of_its_Si_above_the_undisturbed_layer's_highest_heavy_atom_Å": 0.0, "bonded_neighbours_Å": {"Ru97": "H141 1.63, Si140 2.34, 9 Ru at 2.68 to 2.72", "Si140": "H142 1.68, N160 1.77, N145 1.80, Ru97 2.34, Ru77 2.60", "H141": "Ru97 1.63"}, "bader_charges_e": {"Ru97": -0.26, "Si140": 2.27, "H141": -0.2}, "work_function_eV": 3.38, "dipole_e_Å": 1.51}, {"state": "the products on the surface", "energy_eV": -2.46, "lengths_Å": {"Si140–H141": 2.74, "Si140–Ru97": 2.36, "H141–Ru97": 1.71}, "height_of_its_Si_above_the_undisturbed_layer's_highest_heavy_atom_Å": 0.0, "bonded_neighbours_Å": {"Ru97": "H141 1.71, Si140 2.36, 9 Ru at 2.62 to 2.77", "Si140": "H142 1.69, N160 1.78, N145 1.81, Ru97 2.36, Ru77 2.61", "H141": "Ru97 1.71, Ru92 1.90, Ru93 1.95"}, "bader_charges_e": {"Ru97": -0.2, "Si140": 2.15, "H141": -0.22}, "work_function_eV": 3.4, "dipole_e_Å": 1.49}], "positions_Å": {"the reaction's top": "Ru77 2.71 12.47 12.42; Ru97 4.03 10.12 12.45; Si140 3.45 11.09 14.50; H141 3.82 9.12 13.72; H142 2.73 12.59 14.19; C143 2.71 8.46 16.85; C144 1.89 9.05 15.71; N145 2.06 10.48 15.47; C146 1.68 11.27 16.67; C147 0.34 10.94 17.31; H148 3.78 8.56 16.65; H149 2.50 8.93 17.80; H150 2.49 7.39 16.95; H151 2.12 8.53 14.77; H152 0.83 8.84 15.89; H153 2.44 11.17 17.45; H154 1.67 12.33 16.38; H155 0.20 11.62 18.16; H156 0.30 9.92 17.70; H157 -0.51 11.09 16.65; C158 6.42 9.94 16.74; C159 6.07 10.82 15.55; N160 4.76 11.49 15.62; C161 4.59 12.23 16.88; C162 5.72 13.16 17.31; H163 7.30 9.35 16.51; H164 5.61 9.24 16.98; H165 6.62 10.52 17.64; H166 6.86 11.57 15.41; H167 6.08 10.22 14.63; H168 3.68 12.83 16.80; H169 4.42 11.52 17.71; H170 6.70 12.67 17.31; H171 5.79 14.05 16.70; H172 5.53 13.47 18.34"}}], "not_searched": ["No further reaction was searched, since in the learned potential the precursor reacts freely with the face itself."], "rates": {"celsius": [150, 250, 350], "gas_pressure_Pa": 10, "log10_collisions_with_a_site_per_second": [4.3, 4.2, 4.2], "the_whole_molecule": {"vibrations": "estimated", "entropy_of_adsorption_J_per_mol_K_at_250_C_and_1_bar": -250, "desorption": {"log10_prefactor_per_second_at_250_C": 21.1, "arrhenius_activation_energy_eV_at_250_C": {"r²SCAN+rVV10": 2.36, "rev-vdW-DF2": 1.85, "optB88-vdW": 1.88}, "log10_rate_constant_per_second": {"r²SCAN+rVV10": [-7.1, -1.7, 2.0], "rev-vdW-DF2": [-1.0, 3.2, 6.1], "optB88-vdW": [-1.3, 3.0, 5.9], "spread": [6.1, 4.9, 4.1]}}, "log10_share_of_sites_taken_if_it_did_not_react": {"r²SCAN+rVV10": [0.0, 0.0, 0.0], "rev-vdW-DF2": [0.0, 0.0, -1.9], "optB88-vdW": [0.0, 0.0, -1.7], "spread": [0.0, 0.0, 1.9]}}, "reactions": [{"equation": "SiH₂(NEt₂)₂ → SiH(NEt₂)₂* + H*", "note": "By r²SCAN+rVV10 at 150 °C its H could return within a second, so its rate holds only if that H is carried off.", "vibrations": "estimated", "over_its_transition_state_from_the_bound_molecule": {"log10_prefactor_per_second_at_250_C": 12.6, "arrhenius_activation_energy_eV_at_250_C": {"r²SCAN+rVV10": 0.0}, "log10_rate_constant_per_second": {"r²SCAN+rVV10": [12.6, 12.6, 12.6], "rev-vdW-DF2": [12.9, 12.8, 12.8], "optB88-vdW": [12.8, 12.7, 12.7], "spread": [0.3, 0.2, 0.2]}}, "log10_reverse_rate_constant_per_second": {"r²SCAN+rVV10": [12.2, 12.3, 12.3], "rev-vdW-DF2": [12.1, 12.2, 12.3], "optB88-vdW": [12.2, 12.2, 12.3], "spread": [0.1, 0.1, 0.0]}, "log10_chance_that_a_colliding_molecule_reacts_before_it_leaves": {"r²SCAN+rVV10": [0.0, 0.0, 0.0], "rev-vdW-DF2": [0.0, 0.0, 0.0], "optB88-vdW": [0.0, 0.0, 0.0], "spread": [0.0, 0.0, 0.0]}, "log10_rate_per_site_per_second": {"r²SCAN+rVV10": [4.3, 4.2, 4.2], "rev-vdW-DF2": [4.3, 4.2, 4.2], "optB88-vdW": [4.3, 4.2, 4.2], "spread": [0.0, 0.0, 0.0]}}]}}, "on_the_layer_with_one_molecule_missing": {"the_layer_alone": {"room_above_the_roomiest_site_Å": 4.9, "work_function_eV": 4.07, "dipole_e_Å": 0.94}, "binding": {"notes_on_the_results": {"doubts": ["No sound bound state of the whole precursor was found, but a pose reacted as DFT relaxed it."]}}, "reactions": [{"sort": "scission of its Si–H bond", "equation": "SiH₂(NEt₂)₂ → SiH(NEt₂)₂* + H*"}, {"sort": "the reaction of a pose as DFT relaxed it", "equation": "SiH₂(NEt₂)₂ → its products* (Si–H parted)", "outcome": "A pose that the learned potential had reached from the gas, with springs keeping the precursor whole, reacted as DFT relaxed it. No barrier before that pose was searched for.", "values": [{"quantity": "reaction energy with all the products on the surface, from the layer and the gas apart", "eV": {"r²SCAN+rVV10": -4.04, "optB88-vdW": -3.37, "rev-vdW-DF2": -3.44}, "agreement": "The slab's 3 methods with dispersion agree on the sign, and span 0.67 eV, or 17% of r²SCAN+rVV10's value."}], "states": [{"state": "the products on the surface", "energy_eV": -4.04, "height_of_its_Si_above_the_undisturbed_layer's_highest_heavy_atom_Å": -0.2, "bonded_neighbours_Å": {"Si127": "N132 1.73, N147 1.84, H129 1.74, Ru85 2.32, Ru76 2.41"}, "bader_charges_e": {"Si127": 2.2}, "work_function_eV": 3.41, "dipole_e_Å": 1.5}]}], "not_searched": ["No further reaction was searched, since in the learned potential the precursor reacts freely with the face itself."], "rates": {"celsius": [150, 250, 350], "gas_pressure_Pa": 10, "log10_collisions_with_a_site_per_second": [4.3, 4.2, 4.2], "reactions": [{"equation": "SiH₂(NEt₂)₂ → SiH(NEt₂)₂* + H*"}, {"equation": "SiH₂(NEt₂)₂ → its products* (Si–H parted)", "note": "No barrier was found on the path to its product, so its rate is an upper limit.", "vibrations": "estimated", "log10_rate_per_site_per_second_if_it_were_the_only_reaction": {"r²SCAN+rVV10": [4.3, 4.2, 4.2], "rev-vdW-DF2": [4.3, 4.2, 4.2], "optB88-vdW": [4.3, 4.2, 4.2], "spread": [0.0, 0.0, 0.0]}}]}}, "run_times": ["annealing of the layer with the learned potential PET-MAD and D3(BJ), 2 runs (126 to 139 atoms): 431 to 497 s each on 16 vCPUs (AMD EPYC).", "search for the precursor's poses on the layer with the learned potential PET-MAD and D3(BJ), 2 runs (159 to 172 atoms): 731 to 971 s each on 16 vCPUs (AMD EPYC).", "search for the precursor's reaction in the layer with the learned potential PET-MAD and D3(BJ), 2 runs (159 to 172 atoms): 2,006 to 2,130 s each on 16 vCPUs (AMD EPYC).", "r²SCAN+rVV10 relaxation of a molecule in the DFT code, with the learned potential PET-MAD choosing the steps (33 atoms): 42 s on 16 vCPUs (AMD EPYC).", "r²SCAN+rVV10 single point of a molecule in the DFT code, with a search for lower electronic states (33 atoms): 33 s on 16 vCPUs (AMD EPYC).", "r²SCAN+rVV10 relaxation, with the learned potential PET-MAD choosing the steps, 9 runs (126 to 172 atoms): 83 to 1,765 s each on 16 vCPUs (AMD EPYC, Intel Xeon).", "anneals by molecular dynamics, and relaxations with a learned potential, and not DFT, 4 runs (159 to 172 atoms): 140 to 202 s each on one shared H100.", "r²SCAN+rVV10 single point, with a search for lower electronic states, 8 runs (126 to 172 atoms): 1,952 to 4,807 s each on 16 vCPUs (AMD EPYC, Intel Xeon).", "r²SCAN+rVV10 search for a saddle in the DFT code, with the learned potential PET-MAD choosing the steps, 2 runs (159 to 172 atoms): 1,152 to 3,904 s each on 16 vCPUs (Intel Xeon).", "rev-vdW-DF2 single point, with a search for lower electronic states, 8 runs (126 to 172 atoms): 689 to 2,454 s each on 16 vCPUs (AMD EPYC, Intel Xeon).", "optB88-vdW single point, with a search for lower electronic states, 8 runs (126 to 172 atoms): 458 to 1,943 s each on 16 vCPUs (AMD EPYC, Intel Xeon).", "rev-vdW-DF2 single point of a molecule in the DFT code, with a search for lower electronic states (33 atoms): 20 s on 16 vCPUs (AMD EPYC).", "optB88-vdW single point of a molecule in the DFT code, with a search for lower electronic states (33 atoms): 21 s on 16 vCPUs (AMD EPYC)."]}